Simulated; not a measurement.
{"formula": "Mn5Si3O12", "space_group": "C2/c", "property": "the elastic constants, and the bulk, shear and Young's moduli, in a hybrid", "method": {"name": "small strains in a hybrid, starting from the crystal as relaxed in r²SCAN0", "program": "dft", "run_in": "r²SCAN0", "as_run": ["The DFT code strained the relaxed crystal in r²SCAN0. Its stresses aren't corrected for its coarse k-mesh, since we make no such correction for a magnetic insulator."], "by_quantity": ["elastic constant C₁₁, elastic constant C₁₂, elastic constant C₁₃, elastic constant C₃₃, elastic constant C₄₄, elastic constant C₆₆: r²SCAN0; in the listed cell's axes, as a mean over any domains of the calculated C2/c structure"], "in_general": "The crystal is strained slightly along each independent direction, in the hybrid that relaxed it and its own magnetic order. Each cell's atoms are relaxed on a coarse k-mesh, and r²SCAN's change of stress on a fine one corrects for that, except in a magnetic or correlated insulator, or where a strain nearly closes r²SCAN's gap. The moduli are Hill's means at 0 K. The DFT code relaxes the crystal and each strained cell's atoms, and gives the stresses. Our own scripts combine them and fit the constants."}, "notes": ["The DFT code strained the relaxed crystal in r²SCAN0. Its stresses aren't corrected for its coarse k-mesh, since we make no such correction for a magnetic insulator."], "values": {"bulk_modulus_in_GPa": 165, "shear_modulus_in_GPa": 64, "Young's_modulus_in_GPa": 171}, "structure": {"cell": {"a": 11.829, "b": 16.491, "c": 10.196, "beta": 125.15}, "sites": [["Mn", "4a", 0, 0, 0], ["Mn", "4b", 0, 0.5, 0], ["Mn", "4c", 0.25, 0.25, 0], ["Mn", "4d", 0.25, 0.25, 0.5], ["Mn", "4e", 0, 0.1229, 0.25], ["Mn", "4e", 0, 0.627, 0.25], ["Mn", "8f", 0.0634, 0.3096, 0.1269], ["Mn", "8f", 0.1927, 0.0608, 0.8691], ["Si", "8f", 0.0694, 0.189, 0.6295], ["Si", "8f", 0.1875, 0.4337, 0.3848], ["Si", "8f", 0.2455, 0.1228, 0.2381], ["O", "8f", 0.016, 0.0969, 0.6212], ["O", "8f", 0.0388, 0.2607, 0.9104], ["O", "8f", 0.0962, 0.4022, 0.6173], ["O", "8f", 0.1008, 0.2041, 0.4953], ["O", "8f", 0.1071, 0.4946, 0.9144], ["O", "8f", 0.1344, 0.3425, 0.3903], ["O", "8f", 0.139, 0.0478, 0.1942], ["O", "8f", 0.1536, 0.0455, 0.4697], ["O", "8f", 0.1542, 0.4319, 0.2065], ["O", "8f", 0.1722, 0.1943, 0.2728], ["O", "8f", 0.2064, 0.1925, 0.8147], ["O", "8f", 0.2341, 0.3543, 0.9031]], "relaxed_in": "r²SCAN0", "starting_structure": "a measured one from the Crystallography Open Database"}, "notes_on_the_results": {"notes": ["Elastic constants in GPa (atoms relaxed under strains of about 1%, x along a and y in the plane of a and b, averaged over magnetic domains): C₁₁ = 243, C₁₂ = 121, C₁₃ = 111, C₂₂ = 263, C₂₃ = 131, C₃₃ = 257, C₄₄ = 63.7, C₅₅ = 60.0, C₆₆ = 65.9, C₁₅ = 3.4, C₂₅ = −2.0, C₃₅ = −5.4, C₄₆ = −2.2.", "A polycrystal, by Hill's mean: bulk modulus 165 GPa, shear modulus 64.4 GPa, Young's modulus 171 GPa, Poisson's ratio 0.33."]}, "run_times": {"this_calculation": ["r²SCAN0 relaxation in a fixed cell for the elastic constants, 13 runs (80 atoms, 8 k-points, spin-polarised): from 4.9 min (6 steps) to 14 min (7 steps) on 32 vCPUs, summing to 1.7 h."]}}